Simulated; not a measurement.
{"formula": "Fe4Rh4Pd5", "space_group": "I4/m", "property": "relaxed structure and formation energy", "method": {"name": "r²SCAN", "program": "dft", "known_error": "On magnetic metals in our tests, it missed measured formation enthalpies by 0.08 eV per atom and volumes by 2% on average. Its competing phases and elements may have used any of our builds. Put on one zero, their energies agreed within 0.13 meV per atom in nine of ten, but about one magnetic run in fifty ended in another state."}, "notes": ["A learned potential took the relaxation's first steps, and DFT finished it. No distortion of lower symmetry was looked for, except any that an order of spins or orbitals brings, so the crystal may be unstable against one.", "The hull is built from a list of measured and predicted phases of these elements, in the same method. Most of those were relaxed by a learned potential and then loosely by DFT, which in a few left the potential's cell as it was.", "In our tests the cohesive energies of 22 transition metals missed by 0.4 eV per atom on average, and a compound carries its elements' errors in proportion.", "The states at the Fermi level are averaged over about 0.1 eV.", "A label such as Pd1 counts that element's sites, in the structure's order.", "The formation energy is relative to ferromagnetic bcc Fe, fcc Rh and fcc Pd (ferromagnetic in r²SCAN, unlike the real metal; the moments lower that metal by about 10 meV per Pd atom).", "Our list of phases has no other structure of this formula, so none was compared.", "r²SCAN puts the magnetic metals Cr, Fe and Co too low in energy beside many of their compounds, so one that has been made can seem unstable, most of all where that element is among its competing phases. In our tests, the formation energies of CoSb, Co₂P, Zr₂Co, HfCo₂, FeGe, FeSi and Cr₃Si lay about 0.1 to 0.2 eV per atom above measured ones, but those of Pt's alloys with Cr or Fe (CrPt₃, FePt, FePt₃ and Fe₃Pt) lay about as far below.", "The calculation leaves out spin–orbit coupling, which is strong on Rh, and can change or remove the moments, and with them the order and any gap.", "r²SCAN can give a metal moments that are too large, or that the real one lacks, and can choose the wrong order."], "values": {"formation_energy_eV_per_atom": -0.096, "energy_above_hull_meV_per_atom": 75, "cohesive_energy_eV_per_atom": 4.78, "band_gap_eV": 0.0, "states_at_fermi_level_per_eV_per_atom": 0.67, "unenhanced_sommerfeld_coefficient_mJ_per_K2_per_mol_of_atoms": 1.58, "density_g_per_cm3": 10.65, "volume_Å3_per_atom": 14.0, "magnetic_order": "ferromagnetic", "kind_of_order_is_decided_in_this_method": true, "net_moment_μB_per_formula_unit": 18.92, "dimensions_of_bonding": 3, "is_polar": false, "nearest_neighbours_Å": {"Fe–Pd": 2.58, "Fe–Rh": 2.61}, "neighbours": {"Fe": "6 Pd at 2.58 to 2.77 Å, 4 Rh (2 at 2.61, 1 at 2.64 and 1 at 2.75 Å) and 2 Fe at 2.90 Å [cuboctahedron]", "Rh": "4 Fe (2 at 2.61, 1 at 2.64 and 1 at 2.75 Å), 3 Pd (1 at 2.69 and 2 at 2.73 Å) and 5 Rh (4 at 2.78 and 1 at 2.79 Å) [cuboctahedron]", "Pd1": "4 Fe at 2.63 Å and 8 Pd at 2.75 Å [cuboctahedron]", "Pd2": "5 Fe (1 at 2.58, 2 at 2.65 and 2 at 2.77 Å), 3 Rh (1 at 2.69 and 2 at 2.73 Å) and 4 Pd (2 at 2.72 and 2 at 2.75 Å) [cuboctahedron]"}, "lowest_mixture_of_other_formulas": [{"formula": "Fe2Pd7", "space_group": "Fmmm", "share_of_atoms": 0.494, "formation_energy_eV_per_atom": -0.157, "structure_is_by_analogy": true}, {"formula": "FeRh", "space_group": "Pm-3m", "share_of_atoms": 0.359, "formation_energy_eV_per_atom": -0.235, "structure_is_from": "the Materials Project"}, {"formula": "FeRh7", "space_group": "Fm-3m", "share_of_atoms": 0.146, "formation_energy_eV_per_atom": -0.065, "structure_is_from": "Alexandria"}], "energy_above_that_mixture_meV_per_atom": 75}, "structure": {"cell": {"a": 9.631, "c": 3.924}, "sites": [["Fe", "8h", 0.1403, 0.2346, 0], ["Rh", "8h", 0.0884, 0.6146, 0], ["Pd", "2a", 0, 0, 0], ["Pd", "8h", 0.309, 0.4426, 0]], "relaxed_in": "r²SCAN", "before_relaxation": {"source": "a calculated one from the Alexandria database", "space_group": "I4/m", "cell": {"a": 9.745, "c": 3.894}, "sites": [["Fe", "8h", 0.1463, 0.2335, 0], ["Rh", "8h", 0.0832, 0.6164, 0], ["Pd", "2a", 0, 0, 0], ["Pd", "8h", 0.3071, 0.4502, 0]]}}, "run_times": {"relaxation_and_ground_state": ["The learned potential PET-OMat, first guess at the structure, which DFT may not use (13 atoms): 12 s on 4 vCPUs (AMD EPYC).", "r²SCAN single point, 2 runs (13 atoms): 10 s (320 k-points, light settings) and 12 s (48 k-points, spin-polarised) on 4 vCPUs (AMD EPYC).", "r²SCAN single point, 14 runs (spin-polarised): from 9 s (13 atoms, 320 k-points, light settings) to 2.8 min (52 atoms, 80 k-points, light settings) on 16 vCPUs, summing to 10 min.", "r²SCAN relaxation, 2 runs (spin-polarised): 18 s (13 atoms, 320 k-points, 7 steps) and 69 s (26 atoms, 108 k-points, 6 steps) on 16 vCPUs.", "r²SCAN single point with band energies (13 atoms, 648 k-points, bands at 195 k-points, spin-polarised): 38 s on 16 vCPUs (Intel Xeon).", "Together these used 3.3 vCPU-hours."]}}